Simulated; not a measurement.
{"formula": "SrCuScSe3", "space_group": "P2_1/m", "property": "point defect", "of": {"defect": "Zr on Sc's site"}, "method": {"name": "r²SCAN supercell at one k-point, searched from several starting structures in PBEsol, corrected for its size, and set against HSE06's band edges", "program": "VASP 6.6.1, with our DFT code for the band edges and the permittivity, and pydefect 0.10.1 for the correction"}, "notes": ["Charges from +1 to −1 were calculated, in a supercell of 48 atoms whose images lie 10.4 Å apart. There, at one mean-value k-point, away from Γ, VASP relaxed ten defect structures with PBEsol, and then, with r²SCAN, the best at each charge that the defect held. A relaxation stops, often at its first step in the second functional, once it is predicted to gain under 4 meV more in the first or 8 meV in the second, and that gain is counted. One that runs out of steps may have up to 50 meV left. The size correction (after Kumagai and Oba) uses a static permittivity of 12.4 to 18.1 by axis.", "The remaining notes are on the crystal's structure and ground state.", "r²SCAN puts Cu's and Ag's filled d levels too high, so such a compound's gap is typically 0.6 to 1.1 eV too narrow, and can close."], "caution": "Some of these results are doubtful; see the notes after them.", "values": {"host_band_gap_eV": 1.3, "stable_charges": [1, 0], "transition_levels": [{"charges": "+1/0", "above_valence_band_eV": 1.1, "below_conduction_band_eV": 0.2}], "formation_energy_with_fermi_level_at_valence_band_top_eV": {"+1": -0.41, "0": 0.69, "-1": 2.58}, "formation_energy_with_fermi_level_in_mid_gap_eV": 0.24, "growth_for_these_energies": {"favours_the_defect": "most", "chemical_potentials_from_elements_at_0_K_eV": {"Zr": -3.53, "Sc": -4.17}, "in_equilibrium_with": ["elemental Cu", "solid SrSe from the Materials Project", "solid ZrSe₂ from the Materials Project"]}, "unpaired_electrons": {"+1": 0, "0": 1}, "capture_of_a_carrier": {"charge_before": 0, "captures": "hole", "zero_phonon_line_eV": 1.1, "relaxation_energy_eV": 0.27, "mean_phonon_energy_meV": 25, "huang_rhys_factor": 10.9, "classical_barrier_to_nonradiative_capture_eV": 0.64, "emission_peak_if_radiative_eV": 0.83, "emission_width_at_300_K_eV": 0.29}}, "structure": {"cell": {"a": 8.25, "b": 3.975, "c": 8.936, "beta": 105.5}, "sites": [["Sr", "2e", 0.1986, 0.25, 0.2465], ["Cu", "2e", 0.0796, 0.25, 0.5853], ["Sc", "2e", 0.676, 0.25, 0.1618], ["Se", "2e", 0.1067, 0.25, 0.8649], ["Se", "2e", 0.5533, 0.25, 0.8432], ["Se", "2e", 0.7656, 0.25, 0.4726]], "relaxed_in": "r²SCAN", "starting_structure": "a calculated one from the Open Quantum Materials Database"}, "ground_state": {"method": "r²SCAN", "program": "our DFT code", "energy_above_hull_meV_per_atom": 6, "magnetic_order": "none"}, "notes_on_the_results": {"notes": ["Aligned by the mean electrostatic potential, HSE06's valence-band top lies 0.47 eV below r²SCAN's, and its conduction-band bottom 0.18 eV above r²SCAN's, whose gap is 0.65 eV with the supercell's settings. Unless it is said below, a deep level stays put while those edges move, so its depth changes by that edge's shift.", "At a charge of +1, it has 6 Se at 2.66 to 2.78 Å and 2 Cu at 3.17 to 3.19 Å, where Sc had 6 Se at 2.68 to 2.75 Å and 2 Cu at 3.27 Å. At a charge of 0, with one unpaired electron and 64% of the atoms' spin on one Zr, it has 6 Se at 2.67 to 2.78 Å and 2 Cu at 3.22 Å, where Sc had 6 Se at 2.68 to 2.75 Å and 2 Cu at 3.27 Å.", "At a charge of 0 the defect can capture a hole from the valence-band top, which frees 1.10 eV. The atoms then move, by 1.6 amu^½ Å in mass-weighted distance, and give 0.27 eV to phonons, so the emission peaks at 0.83 eV. Of that relaxation, 0.14 eV is the correction for the cell's size, mostly for the ions' polarisation beyond it. The motion and its forces are only those within the cell. By the forces that set off that motion, the phonons' mean energy is 25 meV, and so the Huang–Rhys factor is 11. That makes the band 0.19 eV wide at half its height in the cold, and 0.29 eV at 300 K. The two states' parabolas cross 0.64 eV up, which is the classical barrier to capture without light. Any error in HSE06's gap passes into these energies. Stiff modes rule the phonons' mean energy, so the Huang–Rhys factor is a lower bound. In our tests in GaN, this method's emission peaks were 0.15 to 0.9 eV too low.", "Where Zr has a partly filled d or f shell, its levels are less sure, since r²SCAN misplaces such a shell. At a charge of −1 the extra electrons spread widely from each of the search's usual starting structures that settled in PBEsol, whose conduction band lies too low. So four distorted starting structures were relaxed again at a k-point where that band lies 0.22 eV higher. None gave a settled structure with those electrons localised in the gap. A DX centre isn't ruled out.", "With the Fermi level less than 0.41 eV above the valence-band top its energy is below zero, so it would form until it had pushed the Fermi level back.", "At a charge of −1, where it isn't stable, the last carriers may be the band's own, which only so small a cell holds near the defect. Only the nearest neighbours are listed, so longer bonds may be left out.", "The remaining notes are on the crystal's structure and ground state.", "The crystal lies 6 meV per atom above another structure of this formula, one from OQMD in space group Cmcm."], "on_the_method": {"known_error": "Twenty donors' levels were 0.15 eV from measured ones on average, but the seven deeper than 0.1 eV were 0.4 off and the worst 1.4; formation energies were 0.5 eV off for Schottky and Frenkel pairs, nearly all in halides, and a like calculation of neutral oxygen vacancies was 0.8 eV off."}}, "run_times": {"this_property": ["Our DFT code, r²SCAN single point (12 atoms, 36 k-points): 12 s on 4 vCPUs (AMD EPYC).", "Our DFT code, HSE06 single point with band energies (12 atoms, 48 k-points, bands at 1 k-point): 1.7 min on 16 vCPUs (AMD EPYC).", "Our DFT code, r²SCAN single point with band energies (12 atoms, 72 k-points, bands at 4 k-points): 20 s on 4 vCPUs (AMD EPYC).", "Our DFT code, r²SCAN DFPT Γ-point phonons, permittivity and Born charges with their ground state (12 atoms, 144 k-points, further k-points of its own for the field's response): 2.5 min on 16 vCPUs (AMD EPYC).", "pydefect, finite-size charge corrections, 16 runs: 2 to 3 s each on 4 vCPUs (AMD EPYC), summing to 41 s.", "Its runs, timed or not, include those on the perfect crystal, and any on an element, but not those behind its hull of competing phases."]}}